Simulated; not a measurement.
{"formula": "C5H3ClCuNS", "space_group": "P2_1/c", "property": "surface energy and band edges", "of": {"face": "(1 0 -1)", "termination": "H, with SCl at 0.13 Å, H at 0.25 Å and C at 0.36 Å beneath it as cut"}, "method": {"name": "r²SCAN+rVV10 on a slab, with HSE06 for the band edges that are marked so", "program": "dft", "known_error": "In our tests on ten faces, ionisation energies were on average 0.4 eV off in HSE06 and 0.8 in r²SCAN, and up to 1.1 and 1.7 too low (MgO), and seven faces' affinities 0.3 and 0.4 eV off on average, and up to 0.9 and 1.2; the surface energy is untested."}, "notes": ["Layers, chains or molecules can stay where the learned potential left them, with forces under the limit, so the outer atoms' moves are unsure.", "The cut breaks 2.4 Cu–S (2.29 Å) bonds per nm², for the two new faces together.", "The slab is bare and stoichiometric. A learned potential (PET-OMat) chose its cut and starting positions, from which r²SCAN+rVV10 relaxed it, with its middle held. A reconstruction may have been missed.", "The remaining notes are on the crystal's structure and ground state.", "r²SCAN+rVV10 puts Cu's and Ag's filled d levels too high, so such a compound's gap is typically 0.6 to 1.1 eV too narrow, and can close."], "values": {"surface_energy_J_per_m2": 0.21, "ionisation_energy_eV": 4.61, "electron_affinity_eV": 3.21, "ionisation_energy_hse06_eV": 5.13, "electron_affinity_hse06_eV": 2.87, "gap_at_face_eV": 1.4, "tensile_surface_stress_averaged_over_directions_N_per_m": 0.0, "outer_atoms_move_out_from_slab_middle_A": {"H": 0.15}}, "structure": {"cell": {"a": 13.53, "b": 5.855, "c": 7.227, "beta": 98.77}, "sites": [["Cu", "4e", 0.0241, 0.1957, 0.0789], ["C", "4e", 0.167, 0.6451, 0.7302], ["C", "4e", 0.2385, 0.2098, 0.1889], ["C", "4e", 0.2567, 0.7192, 0.8364], ["C", "4e", 0.3296, 0.1399, 0.2854], ["C", "4e", 0.3392, 0.5777, 0.8643], ["N", "4e", 0.158, 0.0722, 0.1641], ["H", "4e", 0.2277, 0.1199, 0.6308], ["H", "4e", 0.261, 0.6102, 0.3945], ["H", "4e", 0.4092, 0.634, 0.9442], ["S", "4e", 0.0658, 0.6677, 0.1784], ["Cl", "4e", 0.4297, 0.1718, 0.8126]], "relaxed_in": "r²SCAN+rVV10", "starting_structure": "a measured one from the Crystallography Open Database", "slab": {"atoms": 144, "thickness_A": 20.2, "surface_cell": {"a": 5.85, "b": 14.33, "gamma": 90.0}}}, "ground_state": {"method": "r²SCAN+rVV10", "program": "dft", "energy_above_hull_meV_per_atom": 314, "magnetic_order": "none"}, "notes_on_the_results": {"notes": ["The remaining notes are on the crystal's structure and ground state.", "Its volume ends 6% smaller than in the measured structure from which it began. The calculation leaves out thermal and zero-point expansion."]}, "run_times": {"this_property": ["The learned potential PET-OMat, first guess at the structure, which DFT may not use (48 atoms): 23 s on 4 vCPUs (AMD EPYC).", "The learned potential PET-OMat, screening and relaxations of candidate slabs, 4 runs: from 4.8 min (at most 128 atoms, 1 face) to 15 min (at most 128 atoms, 6 faces) on 16 vCPUs, summing to 37 min.", "r²SCAN+rVV10 relaxation in a fixed cell, 6 runs (cell with vacuum): from 15 s (96 atoms, 9 k-points, 4 steps) to 1.8 min (144 atoms, 6 k-points, 7 steps) on 16 vCPUs, summing to 6.9 min.", "r²SCAN+rVV10 single point, 12 runs: from 8 s (48 atoms, 12 k-points, cell with vacuum) to 1.7 min (144 atoms, 8 k-points, cell with vacuum) on 16 vCPUs, summing to 6.3 min.", "r²SCAN+rVV10 single point with band energies, 5 runs: from 5 s (48 atoms, 12 k-points, bands at 1 k-point) to 3.0 min (144 atoms, 8 k-points, bands at 18 k-points, cell with vacuum) on 16 vCPUs, summing to 7.0 min.", "HSE06 single point with band energies (48 atoms, 32 k-points, bands at 3 k-points): 44 s on 32 vCPUs (AMD EPYC).", "HSE06 single point, 3 runs (cell with vacuum): from 42 s (48 atoms, 6 k-points) to 92 s (96 atoms, 3 k-points) on 16 vCPUs (AMD EPYC), summing to 3.4 min.", "Together these used 17 vCPU-hours.", "These runs were for 3 cuts of its faces together."]}}